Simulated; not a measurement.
{"formula": "Pt2TaAl", "space_group": "P4/mmm", "property": "relaxed structure and formation energy", "method": {"name": "r²SCAN", "program": "our DFT code", "known_error": "On alloys and other crystals with few anions or none in our tests, it missed measured formation enthalpies by 0.05 eV per atom and volumes by 1.5% on average. Its competing phases and elements may have used any of our builds. Put on one zero, their energies agreed within 0.13 meV per atom in nine of ten, but about one magnetic run in fifty ended in another state."}, "notes": ["A learned potential took the relaxation's first steps, and DFT finished it. No distortion of lower symmetry was looked for, except any that an order of spins or orbitals brings, so the crystal may be unstable against one.", "The values with spin–orbit coupling rest on a further run, with no atom moved. All the others leave it out. In our tests on six compounds, our DFT code and VASP differed by 0.01 eV per atom on average in the coupling's effect on the formation energy.", "The hull is built from a list of measured and predicted phases of these elements, in the same method. Most of those were relaxed by a learned potential and then loosely by DFT, which in a few left the potential's cell as it was.", "In our tests the cohesive energies of 22 transition metals missed by 0.4 eV per atom on average, and a compound carries its elements' errors in proportion.", "The states at the Fermi level are averaged over about 0.1 eV.", "The formation energy is relative to fcc Pt, bcc Ta and fcc Al.", "Our list of phases has no other structure of this formula, so none was compared."], "structure": {"cell": {"a": 2.895, "c": 7.265}, "sites": [["Pt", "2g", 0, 0, 0.2749], ["Ta", "1c", 0.5, 0.5, 0], ["Al", "1d", 0.5, 0.5, 0.5]], "relaxed_in": "r²SCAN", "before_relaxation": {"source": "a calculated one from the Alexandria database", "space_group": "P4/mmm", "cell": {"a": 2.898, "c": 7.407}, "sites": [["Pt", "2g", 0, 0, 0.2704], ["Ta", "1c", 0.5, 0.5, 0], ["Al", "1d", 0.5, 0.5, 0.5]]}}, "values": {"formation_energy_eV_per_atom": -0.841, "energy_above_hull_meV_per_atom": 60, "cohesive_energy_eV_per_atom": 6.57, "band_gap_eV": 0.0, "states_at_fermi_level_per_eV_per_atom": 0.58, "unenhanced_sommerfeld_coefficient_mJ_per_K2_per_mol_of_atoms": 1.36, "density_g_per_cm3": 16.31, "volume_Å3_per_atom": 15.23, "magnetic_order": "none", "formation_energy_with_spin_orbit_eV_per_atom": -0.82, "band_gap_with_spin_orbit_eV": 0.0, "states_at_fermi_level_with_spin_orbit_per_eV_per_atom": 0.57, "dimensions_of_bonding": 3, "is_polar": false, "nearest_neighbours_Å": {"Pt–Al": 2.62, "Pt–Ta": 2.86}, "neighbours": {"Pt": "4 Al at 2.62 Å, 4 Ta at 2.86 Å and 4 Pt at 2.90 Å", "Ta": "8 Pt at 2.86 Å and 4 Ta at 2.90 Å [cuboctahedron]", "Al": "8 Pt at 2.62 Å and 4 Al at 2.90 Å [distorted cuboctahedron]"}, "shortest_distances_of_other_pairs_Å": {"Ta–Al": 3.63}, "lowest_mixture_of_other_formulas": [{"formula": "PtAl", "space_group": "P2_13", "share_of_atoms": 0.5, "formation_energy_eV_per_atom": -1.11, "structure_is_from": "the Materials Project"}, {"formula": "TaPt", "space_group": "P4/mmm", "share_of_atoms": 0.5, "formation_energy_eV_per_atom": -0.69, "structure_is_by_analogy": true}], "energy_above_that_mixture_meV_per_atom": 60}, "notes_on_the_results": {"notes": ["No lower state came from starting with parallel or opposed spins."]}, "run_times": {"relaxation_and_ground_state": ["The learned potential PET-MAD, first guess at the structure, which DFT may not use (4 atoms): 11 s on 4 vCPUs (Intel Xeon).", "Our DFT code, r²SCAN single point, 9 runs: from 6 s (4 atoms, 576 k-points, light settings) to 17 s (8 atoms, 288 k-points, spin-polarised, light settings) on 4 vCPUs (AMD EPYC), summing to 86 s.", "Our DFT code, r²SCAN relaxation (4 atoms, 588 k-points, 8 steps): 11 s on 4 vCPUs (AMD EPYC).", "Our DFT code, r²SCAN relaxation (4 atoms, 3,468 k-points, 6 steps): 10 s on 16 vCPUs (AMD EPYC).", "Our DFT code, r²SCAN single point with band energies (4 atoms, 726 k-points, bands at 329 k-points): 11 s on 4 vCPUs (AMD EPYC).", "Our DFT code, r²SCAN single point with density of states (4 atoms, 2,250 k-points): 16 s on 4 vCPUs (AMD EPYC).", "Our DFT code, r²SCAN+SOC single point with density of states (4 atoms, 2,250 k-points): 15 s on 16 vCPUs (AMD EPYC).", "Together these used 16 vCPU-minutes."]}}